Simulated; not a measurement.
{"formula": "La2Pd4Zn3Sn", "space_group": "P-4m2", "property": "electric field gradients and quadrupole couplings", "method": {"name": "r²SCAN", "program": "our DFT code", "known_error": "In our tests on 74 crystals, 83 quadrupole couplings of various elements lay typically 10% from the measured ones, and within 25% four times in five, though small ones can be far off."}, "notes": ["The gradients are for atoms at rest. Vzz is the tensor's principal value of largest size. A coupling is the size of eQVzz/h, for the isotope's tabulated quadrupole moment Q (Stone, IAEA, INDC(NDS)-0833, 2021). A site's number counts its element's sites in the structure's order.", "Spin–orbit coupling is left out, which can move the gradients at and beside Sn. In our tests it moved some heavy elements' by next to nothing, and Bi's in Bi₂Se₃ by over half."], "caution": "Some of these results are doubtful; see the notes after them.", "values": {"sites": {"La": {"Vzz_1e21_V_per_m2": -1.81, "asymmetry": 0.27, "Vzz_axis": "at right angles to c", "isotope": "139La", "quadrupole_coupling_size_MHz": 9.0, "highest_NQR_line_MHz": 1.91}, "Pd1": {"Vzz_1e21_V_per_m2": 9.89, "asymmetry": 0.0, "isotope": "105Pd", "quadrupole_coupling_size_MHz": 158, "highest_NQR_line_MHz": 47.4}, "Pd2": {"Vzz_1e21_V_per_m2": 10.1, "asymmetry": 0.0, "isotope": "105Pd", "quadrupole_coupling_size_MHz": 161, "highest_NQR_line_MHz": 48.2}, "Pd3": {"Vzz_1e21_V_per_m2": 5.73, "asymmetry": 0.26, "isotope": "105Pd", "quadrupole_coupling_size_MHz": 91.5, "highest_NQR_line_MHz": 27.1}, "Zn1": {"Vzz_1e21_V_per_m2": 1.23, "asymmetry": 0.0, "isotope": "67Zn", "quadrupole_coupling_size_MHz": 3.62, "highest_NQR_line_MHz": 1.09}, "Zn2": {"Vzz_1e21_V_per_m2": -3.5, "asymmetry": 0.13, "isotope": "67Zn", "quadrupole_coupling_size_MHz": 10.3, "highest_NQR_line_MHz": 3.09}, "Sn": {"Vzz_1e21_V_per_m2": -5.06, "asymmetry": 0.0}}}, "structure": {"cell": {"a": 4.469, "c": 10.135}, "sites": [["La", "2g", 0, 0.5, 0.2365], ["Pd", "1a", 0, 0, 0], ["Pd", "1b", 0.5, 0.5, 0], ["Pd", "2g", 0, 0.5, 0.6371], ["Zn", "1c", 0.5, 0.5, 0.5], ["Zn", "2g", 0, 0.5, 0.8819], ["Sn", "1d", 0, 0, 0.5]], "relaxed_in": "r²SCAN", "starting_structure": "a calculated one from the Alexandria database"}, "ground_state": {"method": "r²SCAN", "program": "our DFT code", "energy_above_hull_meV_per_atom": 55, "magnetic_order": "none"}, "notes_on_the_results": {"notes": ["The gradient at Pd1, Pd2 and Pd3 is what is left of large parts that cancel. In our repeats of gradients over 0.3 × 10²¹ V/m² that passed our other checks, our DFT code's and VASP's sizes differed by over a quarter at 3 of 36 sites of Pd and 12 of 55 of Pt.", "At Pd1, Pd2, Pd3, Zn1, Zn2 and Sn, a coarser mesh of k-points may change the gradient by up to a quarter, or by 0.04 × 10²¹ V/m² where it is small."]}, "run_times": {"this_property": ["Our DFT code, r²SCAN single point with electric field gradients, 2 runs (10 atoms): 24 s (968 k-points) and 33 s (1,960 k-points) on 16 vCPUs (AMD EPYC)."]}}